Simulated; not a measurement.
{"formula": "Rb2PuF6", "space_group": "P-3m1", "property": "relaxed structure and formation energy", "method": {"name": "r²SCAN", "program": "dft", "known_error": "On compounds of Pa to Cm in our tests, with or without rVV10, it missed over 50 measured formation enthalpies by 0.07 to 0.08 eV per atom and 147 volumes by 2.2% on average."}, "notes": ["A learned potential took the relaxation's first steps, and DFT finished it. No distortion of lower symmetry was looked for, except any that an order of spins or orbitals brings, so the crystal may be unstable against one.", "The values with spin–orbit coupling rest on a further run, with no atom moved and the spins started along c. All the others leave it out. With Pa to Cm we haven't tested the coupling's effect on the formation energy against measurement, and it can differ much between functionals and between programs.", "The hull is built from a list of measured and predicted phases of these elements, in the same method. Most of those were relaxed by a learned potential and then loosely by DFT, which in a few left the potential's cell as it was.", "In our tests the cohesive energies of Th to Cm missed by up to 1 eV per atom.", "The density takes Pu's mass number as 244.", "The formation energy is relative to bcc Rb, distorted δ-Pu (not its usual form, antiferromagnetic in r²SCAN, unlike the real metal) and F₂ molecules.", "A partly filled 5f shell has several states in r²SCAN, and a calculation can end in one that is up to 0.1 eV per atom above the lowest, with another gap and another ranking of the magnetic orders.", "The moments on plutonium are the spins alone, without the orbital moment, which opposes the spin and is usually as large or larger. The real moments on plutonium, and their order, may be quite different, or they may vanish.", "Plutonium has no stable isotope, so this crystal is radioactive.", "With spin–orbit coupling a gap in r²SCAN is usually too narrow, so it needn't be nearer the real one than the gap without.", "r²SCAN can choose the wrong magnetic order, or give one to a crystal that really has none."], "caution": "Some of these results are doubtful; see the notes after them.", "values": {"formation_energy_eV_per_atom": -3.528, "energy_above_hull_meV_per_atom": 43, "cohesive_energy_eV_per_atom": 4.64, "band_gap_eV": 1.58, "gap_is_direct": false, "least_direct_gap_eV": 1.6, "density_g_per_cm3": 5.32, "volume_Å3_per_atom": 18.34, "magnetic_order": "ferromagnetic", "kind_of_order_is_decided_in_this_method": false, "net_moment_μB_per_formula_unit": 4.0, "formation_energy_with_spin_orbit_eV_per_atom": -3.541, "band_gap_with_spin_orbit_eV": 1.27, "dimensions_of_bonding": 3, "is_polar": false, "nearest_neighbours_Å": {"Pu–F": 2.16, "Rb–F": 2.87}, "neighbours": {"Rb": "12 F (3 at 2.87, 3 at 3.08 and 6 at 3.20 Å) [RbF₁₂ anticuboctahedron]", "Pu": "6 F at 2.16 Å [PuF₆ octahedron, angles 84 to 96°]", "F": "1 Pu at 2.16 Å and 4 Rb (1 at 2.87, 1 at 3.08 and 2 at 3.20 Å)"}, "shortest_distances_of_other_pairs_Å": {"Rb–Pu": 3.93}, "lowest_mixture_of_other_formulas": [{"formula": "Rb3PuF7", "space_group": "Cm", "share_of_atoms": 0.764, "formation_energy_eV_per_atom": -3.447, "structure_is_from": "Alexandria"}, {"formula": "RbPu3F13", "space_group": "Pmc2_1", "share_of_atoms": 0.236, "formation_energy_eV_per_atom": -3.848, "structure_is_by_analogy": true}], "energy_above_that_mixture_meV_per_atom": 14}, "structure": {"cell": {"a": 6.39, "c": 4.667}, "sites": [["Rb", "2d", "1/3", "2/3", 0.2916], ["Pu", "1a", 0, 0, 0], ["F", "6i", 0.1669, 0.8331, 0.7618]], "relaxed_in": "r²SCAN", "before_relaxation": {"source": "a calculated one from the Open Quantum Materials Database", "left_out_as_compressed": true, "compared_with": "the relaxed cell, which is over 3% larger"}}, "notes_on_the_results": {"notes": ["The crystal lies 43 meV per atom above another structure of this formula, one built by analogy with a form of Rb₂UF₆, in space group Cmcm. That structure has a formation energy of −3.571 eV per atom and 17.4 Å³ per atom, and is listed with 18 atoms in its primitive cell. On its own mesh of k-points, that structure's gap is 1.8 eV in r²SCAN (a full calculation may find another magnetic order, and a gap that differs by about 1 eV).", "The relaxed crystal is itself among the listed phases, one from OQMD.", "The magnetic order is undecided, since the lowest states are too close to rank with confidence.", "A distortion to a lower symmetry strains the crystal by up to 0.7% and shifts atoms by up to 0.04 Å, which is averaged out in the structure that is given.", "The band gap is indirect, from Γ to L. Both edges of the gap belong to the majority spin. The least direct gap within one spin lies at A. r²SCAN puts the filled 5f levels of plutonium too high and the empty ones too low, so the real gap may be much wider than r²SCAN's, as it was by 1.5 to 2 eV in our tests of three dioxides.", "A run with spin–orbit coupling can settle in several states, so it was started both afresh and from the saved density of a run without the coupling. The start from the density gives the values with the coupling, since it ended 75 meV per Pu atom below the fresh start, which had a gap of 1.56 eV. These starts can't rule out a still lower state. Each run that read the density was on the DFT code, and its time includes a repeat of the run that saved it."]}, "run_times": {"relaxation_and_ground_state": ["The learned potential PET-OMat, first guess at the structure, which DFT may not use (9 atoms): 10 s on 4 vCPUs (AMD EPYC).", "r²SCAN single point, 9 runs (spin-polarised): from 17 s (9 atoms, 60 k-points) to 80 s (18 atoms, 30 k-points, light settings) on 4 vCPUs (Intel Xeon), summing to 6.4 min.", "r²SCAN single point, 4 runs (spin-polarised): from 31 s (9 atoms, 240 k-points) to 51 s (18 atoms, 135 k-points) on 16 vCPUs, summing to 2.7 min.", "r²SCAN relaxation (9 atoms, 60 k-points, spin-polarised, 9 steps): 2.7 min on 4 vCPUs (Intel Xeon).", "r²SCAN relaxation (18 atoms, 36 k-points, spin-polarised, 9 steps): 98 s on 16 vCPUs (AMD EPYC).", "r²SCAN single point with band energies, 2 runs (9 atoms, 240 k-points, spin-polarised): 24 s (bands at 116 k-points) and 25 s (bands at 34 k-points) on 16 vCPUs (AMD EPYC).", "r²SCAN single point with band energies (9 atoms, 36 k-points, bands at 17 k-points, spin-polarised): 25 s on 4 vCPUs (Intel Xeon).", "r²SCAN+SOC single point with band energies (9 atoms, 36 k-points, bands at 17 k-points): 39 s on 16 vCPUs (AMD EPYC).", "r²SCAN+SOC single point with band energies, 2 runs (9 atoms, 36 k-points): 3.6 min (bands at 17 k-points) and 9.7 min (with a search for the band edges over many further k-points) on 4 vCPUs (Intel Xeon).", "Together these used 3.1 vCPU-hours."]}}